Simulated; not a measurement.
{"formula": "Mg3Pt12Si", "space_group": "P4/mmm", "property": "Bader charges", "method": {"name": "r²SCAN, with Bader's analysis of the density", "program": "our DFT code", "known_error": "In our tests on over 100 crystals, our DFT code's and VASP's mean charges of an element differed by 0.01 e in the median, and by about 0.3 e at most, in perchlorates, where our DFT code's match a calculation with all the electrons."}, "notes": ["Sites are numbered by element in the order of the structure's list, and are given only where an element's atoms differ by 0.05 e or more.", "A Bader charge is not an oxidation state: in a salt it's usually smaller, and in an alloy it also counts how the atoms share the space.", "Our own script averages the atoms' charges, and gives any maximum of the density on a bond between two like atoms of a non-metal or metalloid to those atoms.", "Electrons between the atoms, as in an electride, count as an atom's unless the density has a maximum there.", "The values leave out spin–orbit coupling."], "values": {"mean_charges_e": {"Mg": 1.66, "Pt": -0.5, "Si": 1.01}, "charges_of_unlike_sites_e": {"Pt1": -0.56, "Pt2": -0.3, "Pt3": -0.56, "Pt4": -0.56, "Pt5": -0.45}, "mean_basin_volumes_Å3": {"Mg": 4.9, "Pt": 17.9, "Si": 10.4}}, "structure": {"cell": {"a": 3.916, "c": 15.642}, "sites": [["Mg", "1a", 0, 0, 0], ["Mg", "2g", 0, 0, 0.2508], ["Pt", "1c", 0.5, 0.5, 0], ["Pt", "1d", 0.5, 0.5, 0.5], ["Pt", "2h", 0.5, 0.5, 0.2526], ["Pt", "4i", 0, 0.5, 0.1257], ["Pt", "4i", 0, 0.5, 0.3794], ["Si", "1b", 0, 0, 0.5]], "relaxed_in": "r²SCAN", "starting_structure": "a calculated one from the Alexandria database"}, "ground_state": {"method": "r²SCAN", "program": "our DFT code", "energy_above_hull_meV_per_atom": 67, "magnetic_order": "none"}, "run_times": {"this_property": ["Our DFT code, r²SCAN single point with Bader charges (16 atoms, 864 k-points): 17 s on 16 vCPUs (AMD EPYC)."]}}